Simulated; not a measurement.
{"formula": "Y3Sc2Rh3", "space_group": "Cmcm", "property": "electric field gradients and quadrupole couplings", "method": {"name": "r²SCAN", "program": "dft", "known_error": "In our tests on 74 crystals, 83 quadrupole couplings of various elements lay typically 10% from the measured ones, and within 25% four times in five, though small ones can be far off."}, "notes": ["The gradients are for atoms at rest. Vzz is the tensor's principal value of largest size. A coupling is the size of eQVzz/h, for the isotope's tabulated quadrupole moment Q (Stone, IAEA, INDC(NDS)-0833, 2021). A site's number counts its element's sites in the structure's order."], "caution": "Some of these results are doubtful; see the notes after them.", "structure": {"cell": {"a": 4.04, "b": 12.151, "c": 14.422}, "sites": [["Y", "4c", 0, 0.1679, 0.25], ["Y", "8f", 0, 0.4494, 0.121], ["Sc", "8f", 0, 0.2676, 0.5799], ["Rh", "4c", 0, 0.841, 0.25], ["Rh", "8f", 0, 0.1024, 0.0447]], "relaxed_in": "r²SCAN", "starting_structure": "a calculated one from the Alexandria database"}, "values": {"sites": {"Y1": {"Vzz_1e21_V_per_m2": -4.4, "asymmetry": 0.11}, "Y2": {"Vzz_1e21_V_per_m2": 3.75, "asymmetry": 0.15}, "Sc": {"Vzz_1e21_V_per_m2": 0.74, "asymmetry": 0.81, "Vzz_axis": "towards a neighbouring Rh", "isotope": "45Sc", "quadrupole_coupling_size_MHz": 3.95, "highest_NQR_line_MHz": 0.786}, "Rh1": {"Vzz_1e21_V_per_m2": -2.83, "asymmetry": 0.12}, "Rh2": {"Vzz_1e21_V_per_m2": -11.3, "asymmetry": 0.24}}}, "ground_state": {"method": "r²SCAN", "program": "dft", "energy_above_hull_meV_per_atom": 29, "magnetic_order": "none"}, "notes_on_the_results": {"notes": ["At Y1, Y2, Rh1 and Rh2, a coarser mesh of k-points may change the gradient by up to a quarter, or by 0.04 × 10²¹ V/m² where it is small.", "Where the asymmetry is near 1, Vzz's sign and axis say little."]}, "run_times": {"this_property": ["r²SCAN single point with electric field gradients, 2 runs (16 atoms): 20 s (288 k-points) and 30 s (576 k-points) on 16 vCPUs (AMD EPYC)."]}}